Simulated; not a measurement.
{"formula": "Rb2AuCdO", "space_group": "P2_1/m", "property": "orbital make-up of the electronic states", "method": {"name": "r²SCAN+rVV10, with Löwdin's projections of the states", "program": "our DFT code", "known_error": "In our tests on 61 crystals, our DFT code and VASP agreed within 0.05 eV on a centre and 1 point on a share nine times in ten, but another choice of orbitals often changes a share by 10 to 60% of itself, and typically moves a centre by 0.1 eV, or by 0.3 for an early metal's d and 0.7 for a metal's p."}, "notes": ["Our DFT code projects the states on free atoms' orbitals, made orthogonal by Löwdin's method, and our own script averages over energy, so counts and shares are approximate.", "A shell's centre is the mean energy of the middle 80% of its filled states, over all its element's atoms, and its marks are the means around their 10% and 90% points. Its count includes its share of the bonds, so a formally empty shell has one too.", "What a shell has below the lowest energy that is counted, as in the 2s bands of N, O and F, is left out, so its count can be short.", "In our tests against measurement (in arXiv:1505.05245 and arXiv:2007.11150), r²SCAN put the d states of Zn and Cd 1.6 to 3.2 eV too high.", "Energies are from the Fermi level, and states are counted down to −12 eV, or −17 for Rb 4p and Cd 4d. A shell may have gaps between its marks, so its centre is a mean and needn't be a level. Weight in a distant band can pull a mark far out, and the centre too.", "Densities of states are of both spins, and are converged to about 5%, except beside narrow peaks and in dips. Those at the Fermi level are averaged over about 0.1 eV, so beside a steep edge they take in its tail.", "The empty d shell of Rb isn't projected on, though those of Ca, Sr and Ba are. So the other atoms' figures take in part of that weight, and can read up to about a fifth higher than they would beside one of those three.", "These states are calculated without spin–orbit coupling, which would split Au 5d and Rb 4p."], "caution": "Some of these results are doubtful; see the notes after them.", "structure": {"cell": {"a": 7.224, "b": 4.807, "c": 7.997, "beta": 102.47}, "sites": [["Rb", "2e", 0.0917, 0.25, 0.3648], ["Rb", "2e", 0.2129, 0.25, 0.9729], ["Au", "2e", 0.6085, 0.25, 0.3362], ["Cd", "2e", 0.5622, 0.25, 0.6863], ["O", "2e", 0.8496, 0.25, 0.8043]], "relaxed_in": "r²SCAN+rVV10", "starting_structure": "a calculated one from the Alexandria database"}, "values": {"filled_shells": {"Rb 4p": {"electrons_per_atom": 6.0, "centre_eV": -12.02, "lower_mark_eV": -12.6, "upper_mark_eV": -11.7}, "Au 5d": {"electrons_per_atom": 9.9, "centre_eV": -4.24, "lower_mark_eV": -4.8, "upper_mark_eV": -3.8}, "Cd 4d": {"electrons_per_atom": 9.9, "centre_eV": -8.81, "lower_mark_eV": -9.0, "upper_mark_eV": -8.4}, "O 2p": {"electrons_per_atom": 5.3, "centre_eV": -2.13, "lower_mark_eV": -3.5, "upper_mark_eV": -1.7}}, "states_at_the_fermi_level_per_eV_per_atom": 0.2, "mean_states_per_eV_per_atom_in_ranges_from_the_fermi_level": {"−1.5 to 0 eV": 0.13, "−0.3 to 0 eV": 0.14, "0 to 0.3 eV": 0.25, "0 to 1.5 eV": 0.26}, "shares_at_the_fermi_level_percent": {"O 2p": 12, "Au 5d": 2, "Cd 4d": 1, "the rest": 85}, "states_at_the_fermi_level_per_eV_per_atom_of_its_element": {"Au 5d": 0.023, "Cd 4d": 0.008, "O 2p": 0.11}}, "ground_state": {"method": "r²SCAN+rVV10", "program": "our DFT code", "energy_above_hull_meV_per_atom": 78, "magnetic_order": "none"}, "notes_on_the_results": {"notes": ["Within 1.5 eV of the Fermi level the density of states, per eV and atom and averaged over about 0.1 eV, is highest (0.47) at the upper end of that range. Unaveraged, it is under 0.002, as in a gap or a very light band, from about −1.69 to −1.29 eV.", "The rest of the states lies in shells that aren't named, such as most elements' outer s, or in no orbital, as between the atoms. At the Fermi level it is so large that the named shells are a poor description. Most metals' empty p shells aren't projected on, so their neighbours' counts and shares take in part of that weight."]}, "run_times": {"this_property": ["Our DFT code, r²SCAN+rVV10 single point with density of states (10 atoms, 200 k-points, 1,260-point k-mesh for the density of states): 27 s on 16 vCPUs (AMD EPYC)."]}}